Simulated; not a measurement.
{"formula": "Sc6Ni2Cu", "space_group": "Immm", "property": "Bader charges", "method": {"name": "r²SCAN, with Bader's analysis of the density", "program": "our DFT code", "known_error": "In our tests on over 100 crystals, our DFT code's and VASP's mean charges of an element differed by 0.01 e in the median, and by about 0.3 e at most, in perchlorates, where our DFT code's match a calculation with all the electrons."}, "notes": ["Sites are numbered by element in the order of the structure's list, and are given only where an element's atoms differ by 0.05 e or more.", "A Bader charge is not an oxidation state: in a salt it's usually smaller, and in an alloy it also counts how the atoms share the space.", "Our own script averages the atoms' charges, and gives any maximum of the density on a bond between two like atoms of a non-metal or metalloid to those atoms.", "Electrons between the atoms, as in an electride, count as an atom's unless the density has a maximum there."], "structure": {"cell": {"a": 8.714, "b": 8.75, "c": 9.032}, "sites": [["Sc", "8l", 0, 0.2029, 0.1721], ["Sc", "8m", 0.3063, 0, 0.2421], ["Sc", "8n", 0.3201, 0.2757, 0], ["Ni", "4e", 0.1511, 0, 0], ["Ni", "4i", 0, 0, 0.3741], ["Cu", "2b", 0, 0.5, 0.5], ["Cu", "2d", 0.5, 0, 0.5]], "relaxed_in": "r²SCAN", "starting_structure": "a calculated one from the Alexandria database"}, "values": {"mean_charges_e": {"Sc": 1.1, "Ni": -2.08, "Cu": -2.47}, "charges_of_unlike_sites_e": {"Sc1": 1.22, "Sc2": 0.85, "Sc3": 1.25, "Cu1": -2.24, "Cu2": -2.7}, "mean_basin_volumes_Å3": {"Sc": 15.1, "Ni": 24.7, "Cu": 32.1}}, "ground_state": {"method": "r²SCAN", "program": "our DFT code", "energy_above_hull_meV_per_atom": 29, "magnetic_order": "none"}, "run_times": {"this_property": ["Our DFT code, r²SCAN single point with Bader charges (18 atoms, 256 k-points): 39 s on 16 vCPUs (Intel Xeon)."]}}